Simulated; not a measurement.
{"formula": "NiPt4Cu", "space_group": "P4/mmm", "property": "orbital make-up of the electronic states", "method": {"name": "r²SCAN, with Löwdin's projections of the states", "program": "our DFT code", "known_error": "In our tests on 61 crystals, our DFT code and VASP agreed within 0.05 eV on a centre and 1 point on a share nine times in ten, but another choice of orbitals often changes a share by 10 to 60% of itself, and typically moves a centre by 0.1 eV, or by 0.3 for an early metal's d and 0.7 for a metal's p."}, "notes": ["Our DFT code projects the states on free atoms' orbitals, made orthogonal by Löwdin's method, and our own script averages over energy, so counts and shares are approximate.", "A shell's centre is the mean energy of the middle 80% of its filled states, over all its element's atoms, and its marks are the means around their 10% and 90% points. Its count includes its share of the bonds, so a formally empty shell has one too.", "Energies are from the Fermi level, and states are counted down to −12 eV. A shell may have gaps between its marks, so its centre is a mean and needn't be a level. Weight in a distant band can pull a mark far out, and the centre too.", "Densities of states are of both spins, and are converged to about 5%, except beside narrow peaks and in dips. Those at the Fermi level are averaged over about 0.1 eV, so beside a steep edge they take in its tail.", "The rest of the states lies in shells that aren't named, such as most elements' outer s, or in no orbital, as between the atoms. Most metals' empty p shells aren't projected on, so their neighbours' counts and shares take in part of that weight.", "These states are calculated without spin–orbit coupling, which would split Pt 5d.", "The remaining notes are on the crystal's structure and ground state.", "r²SCAN can give a metal moments that are too large, or that the real one lacks, and can choose the wrong order."], "values": {"filled_shells": {"Ni 3d": {"electrons_per_atom": 8.7, "centre_eV": -2.29, "lower_mark_eV": -4.6, "upper_mark_eV": -0.6}, "Pt 5d": {"electrons_per_atom": 9.0, "centre_eV": -3.31, "lower_mark_eV": -5.9, "upper_mark_eV": -0.7}, "Cu 3d": {"electrons_per_atom": 9.7, "centre_eV": -2.4, "lower_mark_eV": -4.2, "upper_mark_eV": -0.9}}, "states_at_the_fermi_level_per_eV_per_atom": 0.67, "mean_states_per_eV_per_atom_in_ranges_from_the_fermi_level": {"−1.5 to 0 eV": 1.54, "−0.3 to 0 eV": 1.07, "0 to 0.3 eV": 0.61, "0 to 1.5 eV": 0.49}, "shares_at_the_fermi_level_percent": {"Pt 5d": 62, "Ni 3d": 17, "Cu 3d": 8, "the rest": 12}, "states_at_the_fermi_level_per_eV_per_atom_of_its_element": {"Ni 3d": 0.7, "Pt 5d": 0.62, "Cu 3d": 0.31}}, "structure": {"cell": {"a": 2.741, "c": 11.15}, "sites": [["Ni", "1a", 0, 0, 0], ["Pt", "2g", 0, 0, 0.3392], ["Pt", "2h", 0.5, 0.5, 0.1551], ["Cu", "1d", 0.5, 0.5, 0.5]], "relaxed_in": "r²SCAN", "starting_structure": "a calculated one from the Alexandria database"}, "ground_state": {"method": "r²SCAN", "program": "our DFT code", "energy_above_hull_meV_per_atom": 16, "magnetic_order": "ferromagnetic"}, "notes_on_the_results": {"notes": ["Within 1.5 eV of the Fermi level the density of states, per eV and atom and averaged over about 0.1 eV, is highest (1.86) at −1.15 eV. Within 1.5 eV of the Fermi level it is lowest (0.25) at the upper end of that range."]}, "run_times": {"this_property": ["Our DFT code, r²SCAN single point with density of states (6 atoms, 676 k-points, 3,456-point k-mesh for the density of states, spin-polarised): 31 s on 16 vCPUs (AMD EPYC)."]}}